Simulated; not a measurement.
{"guest": "Al", "face": "Pt(111)", "about": "Al in place of Pt, from the face inwards. That bears on whether it gathers at the face of a growing film of Pt, or is buried in it.", "method": "Plane-wave PAW DFT in VASP 6.6.1, with its usual datasets at 450 eV. rev-vdW-DF2 made the structures, from the proposals of the learned potential PET-MAD. RPBE, BEEF-vdW and r²SCAN+rVV10 are single points on those, with all lengths scaled to each one's own lattice. The face is an ideal one, in a small cell with no other defect, and energies are electronic unless they say otherwise. The slab is Pt42, 11.4 Å thick with its lowest 14 atoms held, in a cell of 0.47 nm² by 24.9 Å. Its k-mesh is 3×3 for structures and 5×5 for energies, which are extrapolated from a Gaussian smearing of 0.2 eV, and have a dipole correction. The slab's runs have no spin, and each state was tested for a magnet from one start in rev-vdW-DF2. Against rev-vdW-DF2's, lengths are +1.0% in RPBE, +1.1% in BEEF-vdW, -0.4% in r²SCAN+rVV10. The guest is counted from solid Al, and the atom that it replaces from solid Pt.", "search": "One Pt atom was replaced in each of 3 of its planes. At each site, PET-MAD relaxed 32 starts up to 1.5 Å off the site, and DFT the lowest one or two that stayed within 2.4 Å of it and left the other atoms on theirs. Any structure in which whole planes of the film had slid was set aside, even if lower, since these values are for the unfaulted film. The guest may be lower between the atoms, on top of the face, or where a neighbour has filled the site, none of which is sought here, and nor is any barrier.", "known_errors": ["Our check against measurements, mostly quoted ones, had only lone atoms in pure metals, with no halogen and only two on a lattice site. It added the interstitials' zero-point energies. For the deepest H's energy against the enthalpy of solution in the bulk, in 14 cases (H), rev-vdW-DF2 was off by a mean 0.11 eV (24% of their mean size), and by 21% in the changes between them, which met our mark. The first figure is 42% in RPBE, 52% in BEEF-vdW and 23% in r²SCAN+rVV10. For the face's state against the deepest, beside the enthalpy of segregation, in 15 cases (C, S, Si and H), rev-vdW-DF2 was off by a mean 0.29 eV (23% of their mean size), and by 56% in the changes between them, which missed our mark. The first figure is 25% in RPBE, 25% in BEEF-vdW and 30% in r²SCAN+rVV10. Those on a lattice site were off by 0.70 eV (50%) and 0.75 eV (79%), against measurements that we had marked beforehand as weak.", "In random samples, the differences between a case's states and tops moved by a mean 0.01 eV (1% of their mean size) and at most 0.10 eV, in 174 cases, with two more k-points each way in rev-vdW-DF2. Lone atoms' formation energies then moved by a mean 0.01 eV (1% of their mean size) and at most 0.14 eV, in 171 cases. The Bader charges' grid wasn't tested.", "Our DFT code, a second code with its own datasets, differed on the energies between states and tops by a mean 0.02 eV (1% of their mean size) and at most 0.14 eV, in 122 cases, and in r²SCAN+rVV10 by a mean 0.02 eV (1% of their mean size) and at most 0.15 eV, in 122 cases. It didn't repeat the formation energies.", "On lattice sites, a larger slab moved those differences in rev-vdW-DF2 by a mean 0.11 eV (13% of their mean size) and at most 0.53 eV, in 18 cases, and the formation energies by a mean 0.09 eV (5% of their mean size) and at most 0.59 eV, in 20 cases.", "Between the atoms, a larger slab moved those differences in rev-vdW-DF2 by a mean 0.08 eV (4% of their mean size) and at most 0.37 eV, in 9 cases, and the formation energies by a mean 0.05 eV (4% of their mean size) and at most 0.20 eV, in 9 cases.", "With three times the starts, on the same potential, 1 of 119 states and 1 of 15 tops were new or over 0.05 eV lower."], "sites": [{"site_under_the_outermost_atoms_Å": 0.0, "the_guest_lies": "in the site", "formation_energy_eV": {"rev-vdW-DF2": -2.55, "RPBE": -2.38, "BEEF-vdW": -2.39, "r²SCAN+rVV10": -2.66, "range": "0.28 eV, 11% of their mean size", "signs": "agree"}, "energy_over_that_at_4.6_Å_eV": {"rev-vdW-DF2": 0.3, "RPBE": 0.48, "BEEF-vdW": 0.41, "r²SCAN+rVV10": 0.4, "range": "0.18 eV, 45% of their mean size", "signs": "agree"}, "in_rev-vdW-DF2": {"move_off_the_site_Å": 0.11, "height_over_the_clean_face's_outermost_atoms_Å": -0.11, "nearest_neighbours_Å": {"Pt": [2.68, 2.68, 2.68, 2.77, 2.77, 2.77, 2.78, 2.78, 2.78]}, "bader_charge_e": 1.85, "largest_move_of_a_film_atom_Å": 0.04, "it_and_its_neighbours_Å": "Al 0.00 0.00 -0.11; Pt 1.05 1.21 -2.26; Pt 0.52 -1.51 -2.26; Pt -1.57 0.31 -2.26; Pt 0.53 2.71 0.01; Pt -2.62 -0.90 0.01; Pt 2.08 -1.82 0.00; Pt -2.08 1.84 0.00; Pt 2.63 0.88 0.00; Pt -0.55 -2.72 0.00"}}, {"site_under_the_outermost_atoms_Å": 2.3, "the_guest_lies": "in the site", "formation_energy_eV": {"rev-vdW-DF2": -3.0, "RPBE": -2.99, "BEEF-vdW": -2.91, "r²SCAN+rVV10": -3.2, "range": "0.29 eV, 10% of their mean size", "signs": "agree"}, "energy_over_that_at_4.6_Å_eV": {"rev-vdW-DF2": -0.15, "RPBE": -0.14, "BEEF-vdW": -0.12, "r²SCAN+rVV10": -0.14, "range": "0.03 eV, 22% of their mean size", "signs": "agree"}, "in_rev-vdW-DF2": {"move_off_the_site_Å": 0.1, "height_over_the_clean_face's_outermost_atoms_Å": -2.21, "nearest_neighbours_Å": {"Pt": [2.68, 2.68, 2.68, 2.75, 2.75, 2.75, 2.78, 2.78, 2.78, 2.81, 2.82, 2.82]}, "bader_charge_e": 2.12, "largest_move_of_a_film_atom_Å": 0.09, "it_and_its_neighbours_Å": "Al 0.00 0.00 -2.21; Pt 1.56 -0.31 -0.04; Pt -0.51 1.50 -0.04; Pt -1.05 -1.20 -0.04; Pt 2.06 -1.82 -2.33; Pt 0.54 2.69 -2.33; Pt -2.61 -0.88 -2.33; Pt -2.07 1.85 -2.32; Pt 2.63 0.87 -2.32; Pt -0.56 -2.72 -2.32; Pt -1.55 0.31 -4.54; Pt 0.51 -1.50 -4.54; Pt 1.05 1.19 -4.54"}}, {"site_under_the_outermost_atoms_Å": 4.6, "the_guest_lies": "in the site", "formation_energy_eV": {"rev-vdW-DF2": -2.85, "RPBE": -2.85, "BEEF-vdW": -2.79, "r²SCAN+rVV10": -3.06, "range": "0.27 eV, 9% of their mean size", "signs": "agree"}, "in_rev-vdW-DF2": {"move_off_the_site_Å": 0.01, "height_over_the_clean_face's_outermost_atoms_Å": -4.57, "nearest_neighbours_Å": {"Pt": [2.71, 2.71, 2.71, 2.75, 2.75, 2.75, 2.76, 2.76, 2.76, 2.77, 2.77, 2.77]}, "bader_charge_e": 2.12, "largest_move_of_a_film_atom_Å": 0.08, "it_and_its_neighbours_Å": "Al 0.00 0.00 -4.57; Pt -0.51 1.51 -2.38; Pt -1.05 -1.20 -2.38; Pt 1.57 -0.31 -2.38; Pt 1.04 1.19 -6.82; Pt 0.51 -1.50 -6.82; Pt -1.55 0.31 -6.82; Pt 2.61 0.89 -4.60; Pt -2.08 1.82 -4.60; Pt -0.54 -2.71 -4.60; Pt 2.08 -1.83 -4.60; Pt 0.54 2.71 -4.60; Pt -2.62 -0.88 -4.60"}}], "run_times": ["rev-vdW-DF2 single points on a crystal at several volumes in VASP, 2 runs (1 atoms): 353 to 364 s each on 16 vCPUs (AMD EPYC, Intel Xeon).", "RPBE single points on a crystal at several volumes in VASP, 2 runs (1 atoms): 19 to 21 s each on 16 vCPUs (AMD EPYC).", "BEEF-vdW single points on a crystal at several volumes in VASP, 2 runs (1 atoms): 347 to 467 s each on 16 vCPUs (AMD EPYC).", "r²SCAN+rVV10 single points on a crystal at several volumes in VASP, 2 runs (1 atoms): 100 to 132 s each on 16 vCPUs (AMD EPYC).", "a search with the learned potential PET-MAD, 4 runs (42 atoms): 30 to 45 s each on 16 vCPUs (AMD EPYC).", "rev-vdW-DF2 relaxation of a slab in VASP, with the learned potential PET-MAD choosing the steps, 5 runs (42 atoms): 363 to 464 s each on 16 vCPUs (AMD EPYC, Intel Xeon).", "rev-vdW-DF2 single point on a slab in VASP, with Bader's charges by critic2, 4 runs (42 atoms): 333 to 447 s each on 16 vCPUs (AMD EPYC, Intel Xeon).", "RPBE, BEEF-vdW and r²SCAN+rVV10 single points on a slab in VASP, 4 runs (42 atoms): 1,723 to 3,007 s each on 16 vCPUs (AMD EPYC, Intel Xeon).", "rev-vdW-DF2 test for spin in VASP, 4 runs (42 atoms): 726 to 3,096 s each on 16 vCPUs (AMD EPYC, Intel Xeon)."]}